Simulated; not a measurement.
{"formula": "CsSb2F7", "space_group": "C2/c", "property": "Bader charges", "method": {"name": "r²SCAN, with Bader's analysis of the density", "program": "our DFT code", "known_error": "In our tests on over 100 crystals, our DFT code's and VASP's mean charges of an element differed by 0.01 e in the median, and by about 0.3 e at most, in perchlorates, where our DFT code's match a calculation with all the electrons."}, "notes": ["A Bader charge is not an oxidation state: in a salt it's usually smaller, and in an alloy it also counts how the atoms share the space.", "Our own script averages the atoms' charges, and gives any maximum of the density on a bond between two like atoms of a non-metal or metalloid to those atoms.", "The values leave out spin–orbit coupling.", "The remaining notes are on the crystal's structure and ground state.", "The gap of a halide in r²SCAN is typically 25 to 35% too narrow, by our tests."], "caution": "The crystal's structure or ground state is in some doubt; see the notes after the results.", "structure": {"cell": {"a": 19.683, "b": 5.411, "c": 7.11, "beta": 83.63}, "sites": [["Cs", "4e", 0, 0.7829, 0.25], ["Sb", "8f", 0.1656, 0.256, 0.2357], ["F", "4c", 0.25, 0.25, 0], ["F", "8f", 0.07, 0.3117, 0.3514], ["F", "8f", 0.1182, 0.1253, 1.0313], ["F", "8f", 0.1606, 0.4064, 0.6473]], "relaxed_in": "r²SCAN", "starting_structure": "a calculated one from the Materials Project"}, "values": {"mean_charges_e": {"Cs": 0.95, "Sb": 2.21, "F": -0.77}, "mean_basin_volumes_Å3": {"Cs": 34.3, "Sb": 20.8, "F": 16.0}}, "ground_state": {"method": "r²SCAN", "program": "our DFT code", "energy_above_hull_meV_per_atom": 20, "magnetic_order": "none"}, "notes_on_the_results": {"notes": ["The remaining notes are on the crystal's structure and ground state.", "The crystal's relaxation moved far from the starting structure.", "The crystal lies 20 meV per atom above another structure of this formula, a measured one (COD 4343796) in space group C2/c too but with its atoms arranged differently."]}, "run_times": {"this_property": ["Our DFT code, r²SCAN single point with Bader charges (20 atoms, 120 k-points): 14 s on 16 vCPUs (AMD EPYC)."]}}